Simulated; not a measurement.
{"formula": "Nb(S2)(P2S6)", "space_group": "Cmce", "property": "relaxed structure and formation energy", "method": {"name": "r²SCAN+rVV10", "program": "dft", "known_error": "On layered crystals in our tests, it missed measured formation enthalpies by 0.08 eV per atom and volumes by 1.9% on average. Its competing phases and elements may have used any of our builds. Put on one zero, their energies agreed within 0.13 meV per atom in nine of ten, but about one magnetic run in fifty ended in another state."}, "notes": ["A learned potential took the relaxation's first steps, and DFT finished it. No distortion of lower symmetry was looked for, except any that an order of spins or orbitals brings, so the crystal may be unstable against one.", "The hull is built from a list of measured and predicted phases of these elements, in the same method. Most of those were relaxed by a learned potential and then loosely by DFT, which in a few left the potential's cell as it was.", "In our tests the cohesive energies of 22 transition metals missed by 0.4 eV per atom on average, and a compound carries its elements' errors in proportion.", "A label such as S1 counts that element's sites, in the structure's order.", "The formation energy is relative to bcc Nb, black P (measured enthalpies usually start from red P or else from white P, which lies higher) and orthorhombic S₈.", "A real form can lie above another if it is made at high pressure or temperature. DFT can also misrank two forms, as r²SCAN puts rutile above anatase, and hcp Co above bcc.", "The gap in r²SCAN+rVV10 is typically 20 to 30% too narrow, by our tests."], "values": {"formation_energy_eV_per_atom": -0.516, "energy_above_hull_meV_per_atom": 10, "cohesive_energy_eV_per_atom": 4.01, "band_gap_eV": 1.55, "gap_is_direct": false, "least_direct_gap_eV": 1.62, "density_g_per_cm3": 2.43, "volume_Å3_per_atom": 25.55, "magnetic_order": "none", "dimensions_of_bonding": 2, "is_polar": false, "nearest_neighbours_Å": {"P–S": 1.99, "S–S": 2.02, "Nb–S": 2.5}, "neighbours": {"Nb": "8 S at 2.50 to 2.67 Å and 1 Nb at 2.85 Å", "P": "4 S at 1.99 to 2.14 Å", "S1 and S2": "1 S at 2.02 Å and 2 Nb at 2.50 to 2.51 Å", "S3 and S4": "1 P at 1.99 to 2.00 Å and 1 Nb at 2.62 to 2.67 Å (P–S–Nb 87 to 88°)", "S5": "2 P at 2.10 and 2.14 Å (86° apart)"}, "lowest_mixture_of_other_formulas": [{"formula": "NbPS6", "space_group": "I4_1/acd", "share_of_atoms": 0.727, "formation_energy_eV_per_atom": -0.611, "structure_is_by_analogy": true}, {"formula": "P4S9", "space_group": "P2_1/c", "share_of_atoms": 0.148, "formation_energy_eV_per_atom": -0.213, "structure_is_from": "the Materials Project"}, {"formula": "P4S7", "space_group": "P2_1/c", "share_of_atoms": 0.125, "formation_energy_eV_per_atom": -0.223, "structure_is_from": "the Materials Project"}], "energy_above_that_mixture_meV_per_atom": -12}, "measured": ["Measured at an unlisted temperature: a = 20.175 Å, b = 11.569 Å and c = 9.656 Å (Grenouilleau et al., Revue de Chimie Minerale 20, 628, 1983; COD 1534698). The relaxed volume is 0.2% smaller. In the measured cell, the relaxed fractional coordinates put every atom within 0.04 Å of its measured place.", "Measured: volume 25.61 Å³/atom (diffraction)."], "structure": {"cell": {"a": 20.206, "b": 11.619, "c": 9.576}, "sites": [["Nb", "8d", 0.0705, 0, 0], ["P", "16g", 0.1889, 0.1862, 0.0162], ["S", "8f", 0, 0.014, 0.7845], ["S", "8f", 0, 0.143, 0.1253], ["S", "16g", 0.113, 0.1896, 0.8822], ["S", "16g", 0.1668, 0.0754, 0.1673], ["S", "16g", 0.2178, 0.1476, 0.5778]], "relaxed_in": "r²SCAN+rVV10", "before_relaxation": {"source": "a measured one from the Crystallography Open Database", "space_group": "Cmce", "cell": {"a": 20.175, "b": 11.569, "c": 9.656}, "sites": [["Nb", "8d", 0.0709, 0, 0], ["P", "16g", 0.1891, 0.1861, 0.0158], ["S", "8f", 0, 0.0155, 0.7874], ["S", "8f", 0, 0.1431, 0.1243], ["S", "16g", 0.1131, 0.1902, 0.8833], ["S", "16g", 0.1668, 0.0752, 0.1661], ["S", "16g", 0.2183, 0.1478, 0.5779]]}}, "notes_on_the_results": {"notes": ["Through its 8 S, Nb shares a face with 1 Nb, and edges with 2 P. Through its 4 S, P shares edges with 1 Nb and 1 P.", "The strongest bonds, judged by their lengths, form layers, and the shortest contact between those is S–S at 3.55 Å.", "The crystal lies 10 meV per atom above another structure of this formula, a measured one (COD 1536801) in space group P-4n2. That structure has a formation energy of −0.526 eV per atom and 24.2 Å³ per atom, and is listed with 44 atoms in its primitive cell. On its own mesh of k-points, that structure's gap is 1.8 eV in r²SCAN+rVV10.", "The relaxed crystal is itself among the listed phases, one from the Materials Project, and the Materials Project or the COD lists a sample in its space group.", "No moments survive from a start with parallel spins.", "The band gap is indirect, from a point near k = (0, 0.43, 0) to the zone-boundary point k = (1, 0, 0). The least direct gap lies at a point near k = (0, 0.25, 0). Here k is in the reciprocal axes of the conventional cell."]}, "run_times": {"relaxation_and_ground_state": ["The learned potential PET-MAD, first guess at the structure, which DFT may not use (44 atoms): 29 s on 4 vCPUs (AMD EPYC).", "r²SCAN+rVV10 single point (44 atoms, 8 k-points, spin-polarised): 60 s on 4 vCPUs (Intel Xeon 6975P-C).", "r²SCAN+rVV10 relaxation (44 atoms, 8 k-points, 8 steps): 56 s on 16 vCPUs (AMD EPYC).", "r²SCAN+rVV10 relaxation, 2 runs (44 atoms, 2 steps): 3 s (32 k-points) and 3 s (8 k-points) on one H100 GPU.", "r²SCAN+rVV10 single point with band energies, 2 runs (44 atoms, 8 k-points): 20 s (bands at 15 k-points) and 21 s (bands at 30 k-points) on 16 vCPUs.", "Together these used 32 vCPU-minutes and 7 s of an H100."]}}